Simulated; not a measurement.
{"formula": "La3Pt4Zn7", "space_group": "C2/m", "property": "electric field gradients and quadrupole couplings", "method": {"name": "r²SCAN", "program": "dft", "known_error": "These runs use's own PAW data, which differ from the ground state's."}, "notes": ["The gradients are for atoms at rest. Vzz is the tensor's principal value of largest size. A coupling is the size of eQVzz/h, for the isotope's tabulated quadrupole moment Q (Stone, IAEA, INDC(NDS)-0833, 2021). A site's number counts its element's sites in the structure's order.", "Spin–orbit coupling is left out, which can move the gradients at and beside Pt. In our tests it moved some heavy elements' by next to nothing, and Bi's in Bi₂Se₃ by over half."], "structure": {"cell": {"a": 15.722, "b": 4.378, "c": 9.384, "beta": 123.89}, "sites": [["La", "2a", 0, 0, 0], ["La", "4i", 0.2992, 0, 0.2945], ["Pt", "4i", 0.1148, 0, 0.8307], ["Pt", "4i", 0.3403, 0, 0.7156], ["Zn", "2c", 0, 0, 0.5], ["Zn", "4i", 0.1406, 0, 0.4189], ["Zn", "4i", 0.3267, 0, 0.9844], ["Zn", "4i", 0.4967, 0, 0.696]], "relaxed_in": "r²SCAN", "starting_structure": "a calculated one from the Alexandria database"}, "values": {"sites": {"La1": {"Vzz_1e21_V_per_m2": -3.09, "asymmetry": 0.75, "isotope": "139La", "quadrupole_coupling_size_MHz": 15.4, "highest_NQR_line_MHz": 3.1}, "La2": {"Vzz_1e21_V_per_m2": 7.83, "asymmetry": 0.71, "isotope": "139La", "quadrupole_coupling_size_MHz": 39.0, "highest_NQR_line_MHz": 7.91}, "Pt1": {"Vzz_1e21_V_per_m2": 32.8, "asymmetry": 0.24, "Vzz_axis": "at 77° to its shortest bond (to Zn)"}, "Pt2": {"Vzz_1e21_V_per_m2": -21.7, "asymmetry": 0.28, "Vzz_axis": "towards a neighbouring Zn"}, "Zn1": {"Vzz_1e21_V_per_m2": -6.19, "asymmetry": 0.04, "isotope": "67Zn", "quadrupole_coupling_size_MHz": 18.3, "highest_NQR_line_MHz": 5.48}, "Zn2": {"Vzz_1e21_V_per_m2": -3.66, "asymmetry": 0.78, "isotope": "67Zn", "quadrupole_coupling_size_MHz": 10.8, "highest_NQR_line_MHz": 2.96}, "Zn3": {"Vzz_1e21_V_per_m2": 4.96, "asymmetry": 0.44, "isotope": "67Zn", "quadrupole_coupling_size_MHz": 14.6, "highest_NQR_line_MHz": 4.24}, "Zn4": {"Vzz_1e21_V_per_m2": 5.05, "asymmetry": 0.43, "isotope": "67Zn", "quadrupole_coupling_size_MHz": 14.9, "highest_NQR_line_MHz": 4.32}}}, "ground_state": {"method": "r²SCAN", "program": "dft", "energy_above_hull_meV_per_atom": 23, "magnetic_order": "none"}, "notes_on_the_results": {"notes": ["By Löwdin's projections in the DFT code, Pt1's d orbitals hold 9.23 electrons, and dxy + dx²−y² − (dxz + dyz)/2 − dz² is +0.02, with z along the axis of Vzz; Pt2's d orbitals hold 9.20 electrons, and dxy + dx²−y² − (dxz + dyz)/2 − dz² is −0.02, with z along the axis of Vzz. These counts move charge from anions to cations, so they compare only between sites with like neighbours, and to about 0.03 electron. A positive imbalance makes Vzz more positive, but uneven p orbitals, which aren't counted, often outweigh it.", "The gradient at Pt1 and Pt2 is what is left of large parts that cancel.", "At La1, La2, Zn1, Zn2, Zn3 and Zn4, a coarser mesh of k-points may change the gradient by up to a quarter, or by 0.04 × 10²¹ V/m² where it is small.", "We haven't compared a gradient at Pt1 and Pt2 with measurement, so the known error doesn't cover it."]}, "run_times": {"this_property": ["r²SCAN single point with electric field gradients (14 atoms, 756 k-points): 44 s on 16 vCPUs (Intel Xeon).", "r²SCAN single point with electric field gradients on a coarser k-mesh as a check (14 atoms, 400 k-points): 2.6 min on 4 vCPUs (Intel Xeon).", "r²SCAN single point (14 atoms, 400 k-points): 37 s on 16 vCPUs (AMD EPYC).", "Together these used 32 vCPU-minutes."]}}